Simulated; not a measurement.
{"formula": "Ag3SI", "space_group": "R3", "property": "shifts of the vibrations at Γ with pressure", "method": {"name": "harmonic modes at Γ, from force constants by perturbation theory in r²SCAN, in cells with 2% less and more volume, with the shape and atoms relaxed", "program": "The DFT code, with our own scripts for the modes and their slopes", "known_error": "In our tests on 14 insulators without moments, half of 62 measured slopes, all under 10 cm⁻¹ per GPa, were met within 0.4, and nine in ten within 1.1."}, "notes": ["A Grüneisen parameter is −d ln ν/d ln V, and a slope is that times the frequency over the bulk modulus, both at zero pressure and 0 K.", "Under 50 cm⁻¹ neither a Grüneisen parameter nor a slope counts as a value, since a small error in the forces can change them much.", "In our tests, two codes' Grüneisen parameters differed by up to 0.15 for lines above 170 cm⁻¹, and mostly by up to 0.4 for those from 90 to 150, and none under 90 was compared. For a line near 90 cm⁻¹ that pressure softens fast, they were −5.9 and −4.4.", "Polar modes are taken at their transverse frequencies.", "Wavevectors q are in the reciprocal axes of the conventional cell.", "The values leave out spin–orbit coupling.", "The remaining notes are on the crystal's structure and ground state.", "A real form can lie above another if it is made at high pressure or temperature. DFT can also misrank two forms, as r²SCAN puts rutile above anatase, and hcp Co above bcc.", "r²SCAN puts Cu's and Ag's filled d levels too high, so such a compound's gap is typically 0.6 to 1.1 eV too narrow, and can close.", "With spin–orbit coupling a gap in r²SCAN is usually too narrow, so it needn't be nearer the real one than the gap without."], "caution": "Some of these results are doubtful; see the notes after them.", "values": {"highest_mode_slope_cm-1_per_GPa": 8.9, "highest_mode_gruneisen_parameter": 1.68, "least_gruneisen_parameter_of_modes_from_50_cm-1": 1.43, "modes": [{"frequency_cm-1": 34, "symmetry": "E", "allowed_in": "Raman and infrared", "gruneisen_parameter": null, "slope_cm-1_per_GPa": null, "kinetic_energy_and_motion": "Ag 95%"}, {"frequency_cm-1": 49, "symmetry": "A", "allowed_in": "Raman and infrared", "gruneisen_parameter": null, "slope_cm-1_per_GPa": null, "kinetic_energy_and_motion": "Ag 96%"}, {"frequency_cm-1": 56, "symmetry": "E", "allowed_in": "Raman and infrared", "gruneisen_parameter": 3.1, "slope_cm-1_per_GPa": 3.6, "kinetic_energy_and_motion": "Ag 87%"}, {"frequency_cm-1": 64, "symmetry": "A", "allowed_in": "Raman and infrared", "gruneisen_parameter": 3.2, "slope_cm-1_per_GPa": 4.4, "kinetic_energy_and_motion": "I 65%, Ag 35%"}, {"frequency_cm-1": 69, "symmetry": "A", "allowed_in": "Raman and infrared", "gruneisen_parameter": 4.9, "slope_cm-1_per_GPa": 7.2, "kinetic_energy_and_motion": "Ag 82%"}, {"frequency_cm-1": 79, "symmetry": "E", "allowed_in": "Raman and infrared", "gruneisen_parameter": 2.5, "slope_cm-1_per_GPa": 4.2, "kinetic_energy_and_motion": "I 67%, Ag 33%"}, {"frequency_cm-1": 247, "symmetry": "A", "allowed_in": "Raman and infrared", "gruneisen_parameter": 1.43, "slope_cm-1_per_GPa": 7.5, "kinetic_energy_and_motion": "S 79%, Ag 20%; stretches Ag–S"}, {"frequency_cm-1": 249, "symmetry": "E", "allowed_in": "Raman and infrared", "gruneisen_parameter": 1.68, "slope_cm-1_per_GPa": 8.9, "kinetic_energy_and_motion": "S 81%, Ag 18%; stretches Ag–S"}], "bulk_modulus_GPa": 47, "percent_change_of_axes_for_1_percent_of_volume": {"a": 0.27, "c": 0.47}}, "structure": {"cell": {"a": 6.919, "c": 8.551}, "sites": [["Ag", "9b", 0.0536, 0.4614, 0], ["S", "3a", 0, 0, 0.5562], ["I", "3a", 0, 0, 0.0146]], "relaxed_in": "r²SCAN", "starting_structure": "a measured one from the Crystallography Open Database"}, "ground_state": {"method": "r²SCAN", "program": "dft", "energy_above_hull_meV_per_atom": 31, "magnetic_order": "none"}, "notes_on_the_results": {"notes": ["Its harmonic spectrum, by frozen waves, leaves it unsettled whether any mode is imaginary. The lowest came out at 7i cm⁻¹ at q = (0, 1/2, 1).", "The remaining notes are on the crystal's structure and ground state.", "Another structure of this formula, one from the Materials Project in space group P2_1, lies 10 meV per atom below the crystal."]}, "run_times": {"this_property": ["r²SCAN relaxation in a fixed cell, 7 runs (5 atoms, 432 k-points): from 10 s (1 step) to 14 s (4 steps) on 16 vCPUs (AMD EPYC), summing to 81 s.", "r²SCAN DFPT Γ-point phonons with their ground state, 4 runs (5 atoms): from 20 s (196 k-points) to 67 s (686 k-points) on 16 vCPUs (Intel Xeon), summing to 3.4 min.", "Together these used 76 vCPU-minutes."]}}